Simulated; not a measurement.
{"formula": "CdF2", "space_group": "Fm-3m", "property": "Seebeck coefficient against doping and temperature", "of": {"carriers": "holes"}, "method": {"name": "Boltzmann equation at a constant relaxation time, on HSE06's bands with spin–orbit coupling, as our own script fitted them to its levels and r²SCAN's", "program": "Our DFT code and BoltzTraP2 26.3.1", "known_error": "In our only tests with gaps over 1 eV in r²SCAN, on three oxides and TiCoSb, whose gaps reach 2.2 eV, it fell short of all 14 measured coefficients, typically by a third."}, "notes": ["BoltzTraP2 interpolated the bands from 126 k-points that symmetry leaves distinct, and misses further points near the edges by about 1 meV.", "Each mass is that of one parabolic band with as many holes and the same conductivity or Seebeck coefficient.", "While one sign of carrier conducts, the coefficient depends on how the relaxation time changes with energy, and not on its length. The second set of values has scattering in proportion to the density of states, which in doped crystals missed measurements by more, nearly always falling short, and sometimes had the wrong sign.", "Doping only moves the Fermi level in the static crystal's bands, which is crude at 10²¹ per cm³. Phonon drag and polarons are left out, and whether the crystal can be so doped or so heated isn't calculated.", "The remaining notes are on the crystal's structure and ground state.", "The gap of a halide in r²SCAN is typically 25 to 35% too narrow, by our tests."], "caution": "Some of these results are doubtful; see the notes after them.", "structure": {"cell": {"a": 5.389}, "sites": [["Cd", "4a", 0, 0, 0], ["F", "8c", 0.25, 0.25, 0.25]], "relaxed_in": "r²SCAN", "starting_structure": "a measured one from the Crystallography Open Database"}, "values": {"net_doping_per_cm3": [1e+18, 1e+19, 1e+20, 1e+21], "seebeck_coefficient_microvolt_per_K": {"300 K": [797, 598, 401, 210], "600 K": [870, 672, 474, 277], "900 K": [908, 710, 512, 314]}, "seebeck_coefficient_with_scattering_by_density_of_states_microvolt_per_K": {"300 K": [739, 540, 344, 162], "600 K": [831, 633, 435, 241], "900 K": [876, 678, 480, 284]}, "conductivity_over_relaxation_time_1e18_per_ohm_m_s": {"300 K": [0.0099, 0.099, 0.98, 9.6], "600 K": [0.0082, 0.082, 0.81, 7.9], "900 K": [0.0068, 0.068, 0.68, 6.6]}, "fermi_level_below_the_valence_band_top_eV": {"300 K": [-0.18, -0.12, -0.06, 0.01], "600 K": [-0.41, -0.29, -0.17, -0.05], "900 K": [-0.66, -0.48, -0.3, -0.12]}, "conductivity_mass_in_electron_masses": {"300 K": [2.9, 2.9, 2.9, 2.9], "600 K": [3.5, 3.5, 3.5, 3.5], "900 K": [4.2, 4.2, 4.2, 4.2]}, "seebeck_mass_in_electron_masses": {"300 K": [10, 10, 10, 10], "600 K": [9.2, 9.3, 9.2, 9.1], "900 K": [8.3, 8.3, 8.3, 8.2]}, "highest_power_factor_over_relaxation_time_1e10_W_per_m_K2_s": {"300 K": 42, "600 K": 61, "900 K": 66}, "doping_at_that_power_factor_per_cm3": {"300 K": 1e+21, "600 K": 1e+21, "900 K": 1e+21}, "seebeck_coefficient_at_that_power_factor_microvolt_per_K": {"300 K": 210, "600 K": 277, "900 K": 314}, "gap_of_these_bands_eV": 5.2}, "ground_state": {"method": "r²SCAN", "program": "our DFT code", "energy_above_hull_meV_per_atom": 0, "magnetic_order": "none"}, "notes_on_the_results": {"notes": ["The bands are r²SCAN's, corrected by a fit to HSE06's own levels at 58 k-points. Near the edges the fit misses a point that is left out of it by about 1 meV, on average.", "The bands have a gap of 5.20 eV, against a gap of 3.79 eV in r²SCAN with spin–orbit coupling.", "Within 0.3 eV of their top, the valence bands have maxima at W (6 valleys), at X (3 valleys, 0.05 eV lower) and at X (3 valleys, 0.14 eV lower). Valleys with a barrier of under 15 meV between them count as one.", "The highest power factor is sought among the dopings of 10¹⁷ to 10²¹ per cm³ that give the coefficient the carriers' own sign, and leave the Fermi level within 0.5 eV of the gap. At 300, 600 and 900 K it is still rising at one of those limits.", "The remaining notes are on the crystal's structure and ground state.", "Only estimates put some other structures of this formula higher, so one may still be lower. They rest on stored DFT results in our DFT code's r²SCAN+rVV10 and VASP's r²SCAN+D4, shifted by a fit to the scale of our DFT code's r²SCAN. Only the shift depends on structures that a learned potential relaxed."]}, "run_times": {"this_property": ["Our DFT code, r²SCAN+SOC single point with band energies, 4 runs (3 atoms, 6×6×6 k-mesh): from 7 s (bands at 10 k-points) to 11 s (bands at 113 k-points) on 4 vCPUs (Intel Xeon), summing to 34 s.", "Gaussian-process model of a hybrid's correction to the bands, 3 runs: 1 to 2 s each on 4 vCPUs, summing to 5 s.", "Our DFT code, HSE06+SOC single point with band energies, 2 runs (3 atoms, 5×5×5 k-mesh, light settings): 17 s (bands at 28 k-points) and 20 s (bands at 20 k-points) on 16 vCPUs (Intel Xeon).", "BoltzTraP2, band interpolation and Boltzmann transport (3 atoms, 7 bands, 126 irreducible k-points): 14 s on 4 vCPUs (AMD EPYC).", "BoltzTraP2, band interpolation and search for valleys (3 atoms, 7 bands, 126 irreducible k-points): 6 s on 4 vCPUs (AMD EPYC).", "Together these used 14 vCPU-minutes."]}}